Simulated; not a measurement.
{"formula": "Na3Np2VN6", "space_group": "C2/m", "property": "Bader charges", "method": {"name": "r²SCAN, with Bader's analysis of the density", "program": "our DFT code", "known_error": "In our tests on over 100 crystals, our DFT code's and VASP's mean charges of an element differed by 0.01 e in the median, and by about 0.3 e at most, in perchlorates, where our DFT code's match a calculation with all the electrons."}, "notes": ["A Bader charge is not an oxidation state: in a salt it's usually smaller, and in an alloy it also counts how the atoms share the space.", "Our own script averages the atoms' charges, and gives any maximum of the density on a bond between two like atoms of a non-metal or metalloid to those atoms.", "The values leave out spin–orbit coupling.", "The remaining notes are on the crystal's structure and ground state.", "A partly filled 5f shell has several states in r²SCAN, and a calculation can end in one that is up to 0.1 eV per atom above the lowest, with another gap and another ranking of the magnetic orders. In our tests, r²SCAN's volumes for metals with moments on uranium, plutonium or americium ran from 6% too small to 15% too large.", "The ground state's moments on neptunium are the spins alone, without the orbital moments that spin–orbit coupling brings. The real moments on neptunium, and their order, may be quite different, and in many such metals they vanish.", "r²SCAN puts the filled 5f levels of neptunium too high and the empty ones too low, so the real gap may be much wider than r²SCAN's.", "The ground state's two gaps alone don't show whether spin–orbit coupling has inverted the bands.", "r²SCAN can choose the wrong magnetic order, or give one to a crystal that really has none."], "caution": "The crystal's structure or ground state is in some doubt; see the notes after the results.", "structure": {"cell": {"a": 5.699, "b": 9.882, "c": 5.912, "beta": 108.52}, "sites": [["Na", "2a", 0, 0, 0], ["Na", "4g", 0, 0.3406, 0], ["Np", "4h", 0, 0.1668, 0.5], ["V", "2d", 0, 0.5, 0.5], ["N", "4i", 0.2339, 0, 0.6873], ["N", "8j", 0.226, 0.3361, 0.6874]], "relaxed_in": "r²SCAN", "starting_structure": "a calculated one from the Alexandria database"}, "values": {"mean_charges_e": {"Na": 0.84, "Np": 2.28, "V": 1.8, "N": -1.48}, "mean_basin_volumes_Å3": {"Na": 8.5, "Np": 15.2, "V": 8.7, "N": 15.5}}, "ground_state": {"method": "r²SCAN", "program": "our DFT code", "energy_above_hull_meV_per_atom": 95, "magnetic_order": "ferromagnetic", "kind_of_order_is_decided_in_this_method": false}, "notes_on_the_results": {"notes": ["The remaining notes are on the crystal's structure and ground state.", "The magnetic order is undecided, since the lowest states are too close to rank with confidence.", "The gap depends on the order: in r²SCAN and on the same k-points, another state, with opposed spins and no net moment, has a gap of 0.44 eV."]}, "run_times": {"this_property": ["Our DFT code, r²SCAN single point with Bader charges (12 atoms, 720 k-points, spin-polarised): 1.9 min on 16 vCPUs (Intel Xeon)."]}}